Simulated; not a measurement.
{"film": "amorphous In–Zn oxide (In:Zn = 1:5)", "defect": "an oxygen vacancy", "method": "Plane-wave PAW DFT in VASP 6.6.1, with the potentials In_d, Ga_d_GW, Zn, O and H, at 450 eV, in a periodic amorphous cell of about 72 metal atoms, made self-consistent at the one k-point (¼, ¼, ¼). Each run begins with a rough one in PBEsol, which in a charged cell gives a BRMIX warning, as it starts from neutral atoms. Every run is a single point at a structure that r²SCAN relaxed in our DFT code, in a cell that a learned potential had quenched. A defect's structure is a minimum from a search about one site. It needn't be the lowest there, nor its charge the stable one. The cell has one defect for about 100 O, and a uniform background cancels any charge. Its O are matched to the perfect film's by the least movement, which also names any vacant site, and a distance from the defect is from the nearest of that site and its H. r²SCAN and LAK are meta-GGAs, and HSE06 is a screened hybrid. A shift is a core electron's binding energy, as XPS sees it, less its element's mean in the perfect cell. An initial-state shift has no hole, and is that of the depth of r²SCAN's 1s level, for the metals too. A shift with the hole comes from the cost in total energy of taking an electron from one atom's O 1s, In 3d, Ga 2p or Zn 2p shell and out of the cell, while the valence electrons relax, without spin, and the atoms and the other core electrons are held. That cost less the 1s level's depth is set against its mean over eight O, or two atoms of that metal, drawn at random from the perfect cell, and the difference is added to the initial-state shift. A defect's cell is aligned with the perfect one on the levels of the half of the atoms that lie furthest from the defect. The atoms described are any hydroxyl's O, the nearest metal to any H on metal and, where electrons are trapped, the nearby metal or pair of metals whose spheres gain most s electrons in r²SCAN. Beside an H, those must also match the metals that hold the electrons in our DFT code. If that leaves no O or no metal, the most changed one is added, which is that within 4 Å whose 1s level the defect moves most, up or down. In, Ga and Zn count as bonded to O within 2.65, 2.35 and 2.5 Å, and to H within 2.45, 2.2 and 2.25, and H to O within 1.3.", "film's_making": "The film is modelled by 6 cubic, periodic and stoichiometric cells of 150 atoms, with no surface and no hydrogen of their own. A learned potential cooled each from a melt, at 30 K/ps from 1,900 to 700 K, at no pressure. Most compositions were cooled more slowly, but those like this one then tend to crystallise. 2 more of this film's cells were dropped for beginning to crystallise. r²SCAN relaxed the cells to zero pressure, though a cube keeps a shear stress of about 1 GPa, and aged them: it put a vacancy (neutral, and +2) or a proton at each O, or a hydride beside each metal atom, relaxed, undid that and relaxed again, and kept any form that was over 0.04 eV lower with no O–O or metal–metal bond. A wider search can still find lower ones. A sputtered or ALD film isn't made so, and its structure may differ.", "known_errors": "An initial-state shift can have the wrong sign beside a defect: in our first 450 or so defects, r²SCAN's hole added 0.4 to 1.0 eV at a hydroxyl, and took 0.3 to 1.0 eV from a metal with trapped electrons, 0.2 ± 0.1 from a hydride's metal and 0.1 ± 0.2 from an O beside a vacancy. Beside a charged defect that was alone, with no free carriers, the shifts would be roughly 0.2 eV higher for each positive charge and lower for each negative one, which can be 100% of them, and that isn't added. The few drawn atoms leave the zero of the shifts with a hole unsure by about 0.04 eV, or 8% of a shift of 0.5 eV. In five defects' cells, a cutoff of 600 eV or four k-points moved r²SCAN's shifts by at most 0.01 eV, or 2% of their mean size. Between gases, such shifts were within about 5% of those of PySCF with all electrons, though each metal had only two or three gases. No larger cell was tried, and no second code has repeated a film.", "lab_check": "Against hydroxyls' measured O 1s shifts in eight crystalline hydroxides and oxyhydroxides, r²SCAN's were 14% (0.16 eV) off on average, mostly too small, which passes our bar of 25%. LAK's and HSE06's were 12% off. In amorphous InGaZnO₄, ZnGa₂O₄ and ZnAl₂O₄, seven separations of O 1s from a metal's line, less the same in that metal's own oxide, were 92% (0.23 eV) off in r²SCAN, which misses that bar, though the sources themselves scatter by 0.1 to 0.3 eV. The shifts of metal–metal bonds in GaSe and InSe had the right sign and were 33% too small, but are too few for a test. No shift at a vacancy or a hydride was checked.", "series": "XPS shifts: oxygen vacancies in amorphous In–Zn oxide (In:Zn = 1:5)", "cell": {"name": "cell 5, site 147", "atoms_with_no_defect": "In12 Zn60 O78", "side_Å": 12.18, "film's_density_g/cm³": 5.92}, "charge": "0", "metals_about_the_vacant_site_in_the_perfect_film": "In2Zn2", "atoms_within_4_Å_of_the_defect_or_described_below,_by_their_numbers_in_this_cell,_xyz_in_Å": "the vacant site: 0.00 0.00 0.00; In 11: -0.97 -0.37 0.69; Zn 57: -0.50 0.28 -1.87; O 120: 0.63 -0.94 2.01; In 3: 1.95 -1.53 0.55; Zn 70: -0.30 2.70 -0.15; O 85: 1.61 2.30 0.39; O 112: -0.54 2.22 -1.99; O 105: -2.80 0.55 1.01; O 91: -1.90 -2.37 0.29; O 86: 0.92 -0.52 -2.94; O 141: 1.17 -2.90 -0.85; O 77: -2.55 0.05 -2.03; O 123: 3.22 -0.58 -0.74; Zn 43: -2.70 -1.80 -1.52; O 146: -0.92 3.04 1.72; In 0: 3.17 1.65 -0.80; Zn 38: 1.02 2.79 2.20; Zn 65: 0.53 0.03 3.69; Zn 39: -3.49 1.13 -0.70; Zn 24: 0.58 -2.46 -2.87; In 1: -0.58 -3.87 -0.35; O 143: -1.37 0.47 3.71", "about_this_form": ["In r²SCAN this form's highest filled level lies 0.3 to 0.7 eV under the conduction edge. "], "atoms": [{"line": "O 1s of atom 143", "is": "the most changed O within 4 Å", "neighbours_(and_how_many_O_each_metal_has)": "Zn at 1.94 Å (4 O), Zn at 1.95 Å (4 O), Zn at 2.02 Å (4 O), In at 2.23 Å (6 O)", "from_the_defect_Å": 3.99, "in_the_perfect_film": "Zn at 1.99 Å (4 O), Zn at 2.00 Å (4 O), Zn at 2.07 Å (4 O), In at 2.33 Å (6 O), In at 2.34 Å (6 O)", "moved_from_there_Å": 0.14, "initial-state_shift_in_r²SCAN_eV": -0.23, "of_which_the_change_from_the_perfect_film_eV": -0.54, "shift_with_the_hole_eV": {"r²SCAN": -0.19, "LAK": -0.2, "HSE06": -0.21}}, {"line": "In 3d of atom 11", "is": "a metal with a share of the trapped electrons", "neighbours": "O at 2.08, 2.16 and 2.24 Å; nearest metal Zn at 2.68 Å", "from_the_defect_Å": 1.25, "in_the_perfect_film": "O at 2.08, 2.15, 2.19, 2.20, 2.33 and 2.52 Å; nearest metal Zn at 3.04 Å", "moved_from_there_Å": 0.97, "s_electrons_gained_in_r²SCAN": 0.2, "initial-state_shift_in_r²SCAN_eV": 0.31, "of_which_the_change_from_the_perfect_film_eV": 0.08, "shift_with_the_hole_eV": {"r²SCAN": -0.29, "LAK": -0.31, "HSE06": -0.35}}, {"line": "Zn 2p of atom 57", "is": "a metal with a share of the trapped electrons", "neighbours": "O at 1.95, 1.95 and 2.07 Å; nearest metal In at 2.68 Å", "from_the_defect_Å": 1.95, "in_the_perfect_film": "O at 1.93, 1.97, 2.00 and 2.01 Å; nearest metal Zn at 2.77 Å", "moved_from_there_Å": 0.1, "s_electrons_gained_in_r²SCAN": 0.05, "initial-state_shift_in_r²SCAN_eV": 0.6, "of_which_the_change_from_the_perfect_film_eV": 0.78, "shift_with_the_hole_eV": {"r²SCAN": -0.01, "LAK": -0.08, "HSE06": -0.06}}], "other_atoms_within_4_Å": {"columns": "the atom (and its neighbours), its distance from the defect in Å, its initial-state shift in r²SCAN, and the change in that from the perfect film, in eV", "rows": ["O 120 (In2Zn, was In2Zn2) 2.31 0.15 0.07", "In 3 (4 O, was 5 O) 2.54 0.46 0.26", "Zn 70 (4 O) 2.72 0.31 0.32", "O 85 (In2Zn2) 2.84 -0.13 0.04", "O 112 (InZn3) 3.03 0.07 0.28", "O 105 (In2Zn) 3.03 -0.49 -0.02", "O 91 (In2Zn2) 3.06 0.53 -0.12", "O 86 (Zn4) 3.13 0.14 0.11", "O 141 (In3Zn) 3.24 0.46 0.14", "O 77 (Zn4) 3.26 0.24 -0.07", "O 123 (In2Zn2) 3.35 0.31 0.15", "Zn 43 (4 O) 3.59 0.26 0.03", "O 146 (InZn4) 3.61 0.00 -0.01", "In 0 (5 O) 3.67 0.34 0.08", "Zn 38 (4 O) 3.70 0.07 -0.02", "Zn 65 (4 O) 3.72 -0.19 -0.16", "Zn 39 (4 O) 3.73 -0.19 0.00", "Zn 24 (4 O) 3.82 0.02 0.17", "In 1 (4 O) 3.93 0.53 0.03"]}, "initial-state_shifts_in_r²SCAN_of_the_cell's_77_O": {"mean_change_from_the_perfect_film_of_the_11_within_4_Å_eV": 0.0, "greatest_eV": {"here": 0.94, "at_the_same_sites_in_the_perfect_film": 0.9}, "number_over_+0.8_eV": {"here": 1, "at_the_same_sites_in_the_perfect_film": 1}}, "mean_seconds_for_one_hole_on_16_vCPUs,_with_the_last_two_starting_from_r²SCAN's_orbitals": {"the start in PBEsol": 151, "r²SCAN": 225, "LAK": 345, "HSE06": 1689}, "run_times": ["r²SCAN ground state, with core levels and field gradients, in VASP, 2 runs (149 to 150 atoms): 371 to 380 s each on 16 vCPUs (Intel Xeon).", "single points with a core hole in r²SCAN, then LAK, then HSE06, in VASP, 3 runs (149 atoms): 2,253 to 2,541 s each on 16 vCPUs (AMD EPYC, Intel Xeon).", "LAK ground state, with core levels and field gradients, in VASP (149 atoms): 411 s on 16 vCPUs (Intel Xeon).", "HSE06 ground state, with core levels and field gradients, in VASP (149 atoms): 2,246 s on 16 vCPUs (AMD EPYC)."]}